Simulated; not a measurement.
{"reaction": "YCl3(C2H4) → YCl3 + C2H4", "what": "Loss of C2H4 from trichloro(ethylene)yttrium as a neutral molecule, in the gas", "ligands": {"C2H4": "ethylene"}, "about": "Each species is calculated as one uncharged molecule in vacuum, in its lowest form found, whatever its form in a real solid, liquid or vapour. Molecules are chosen to fill series, and some have never been made.", "series": ["Loss of C2H4 from MCl3(C2H4) as a neutral molecule, in the gas", "Loss of L from YCl3L as a neutral molecule, in the gas"], "method": {"program": "The DFT code, in Gaussian basis sets, with all electrons and scalar relativity (X2C).", "structures": "Shapes, conformers and spins were searched with the learned potential OrbMol-v2. The lowest few of each spin were then relaxed in PBE0-D3(BJ), which also gave the harmonic vibrations. That used x2c-TZVPPall on C and H, and the energies' basis on other atoms.", "energies": "Single points on those structures, each with a search for lower electronic states, in x2c-TZVPPall (quadruple zeta from K on) with added diffuse functions, and with no counterpoise correction. Open shells are unrestricted, and so is a singlet where that lowers it. Each species has the spin that is lowest in ωB97M-V, which is the main method. ωB97M(2) is a double hybrid.", "CCSD(T)": "On restricted Hartree–Fock orbitals, in x2c-TZVPPall, plus MP2's change on going to x2c-QZVPPall with added diffuse functions. Hf to Hg instead have cc-pwCVTZ-PP and cc-pwCVQZ-PP, with core potentials. The valence is correlated, with any shells just under it, and the rest is frozen. It isn't extrapolated to a complete basis.", "thermal_terms": "An ideal gas at 1 bar, of rigid rotors with PBE0-D3(BJ)'s unscaled harmonic vibrations. The entropy of modes under about 100 cm⁻¹ is damped by Grimme's formula. Only one conformer counts, so entropies and free energies of floppy molecules are rough. All the methods share these terms, and the spin–orbit shift.", "charges_and_bond_orders": "Intrinsic charges and spin populations come from the DFT code's own form of intrinsic atomic orbitals, and bond orders are Wiberg–Mayer indices in similar orbitals.", "spin_orbit_coupling": "Its shift is that of self-consistent two-component PBE0, in a triple-zeta basis with spin–orbit core potentials on heavy atoms. A light degenerate radical has its first-order lowering instead, and a free F, Cl or Br atom has its hydride's shift plus that lowering (an atom's from the DFT code's built-in PBE atom)."}, "check_against_measurements": "This reaction counts as unchecked, as the check had too few cases like it. On 25 measured binding enthalpies of neutral ligands (mostly CO on transition metals, and amines and ethers on group 13), ωB97M-V is off by a mean of 13 kJ/mol (12%), and misses the marks that were set beforehand.", "check_of_the_search": "Of 139 random reactions that were searched again, with 2.5 times the effort and other random starts, 0 of 263 species and 2 of 32 saddles came out over 4 kJ/mol lower. The largest fall in a barrier was 41 kJ/mol (13%). The reaction enthalpies moved by a mean of 0.1 kJ/mol (0.04%). That leaves out 1 whose repeat hadn't ended.", "products_less_reactants": {"enthalpy_at_298_K_kJ_per_mol": {"ωB97M-V": 76.3, "PBE0-D3(BJ)": 75.5, "r²SCAN-D4": 76.3, "ωB97M(2)": 77.2, "CCSD(T)": 77.6}, "agreement": "The 5 values agree on its sign. They span 2 kJ/mol, or 3% of ωB97M-V's.", "its_parts_kJ_per_mol": {"ωB97M-V electronic energy": 82.0, "spin–orbit shift": 0.0, "PBE0-D3(BJ) zero-point energy": -4.6, "heating to 298 K": -1.1}, "PBE0-D3(BJ)_entropy_at_298_K_J_per_mol_K": 123, "ωB97M-V_Gibbs_energy_at_1_bar_kJ_per_mol": {"298 K": 40, "500 K": 13, "700 K": -14}, "D3(BJ)_dispersion's_part_of_PBE0's_value_kJ_per_mol": 11.8}, "the_broken_bond_in_PBE0-D3(BJ)": {"ligand": "C2H4", "binds": "by 2 of its 2 possible donor atoms", "distances_Å": {"Y–C": [2.846, 2.847]}, "sum_of_those_bonds'_orders": 0.3, "ligand's_intrinsic_charge_e": 0.13, "ligand's_Bader_charge_e": 0.06, "electronic_energy_to_part_the_unrelaxed_fragments_kJ_per_mol": 84, "their_relaxation_afterwards_kJ_per_mol": {"the rest": -2, "the ligand": -1}}, "ceilings_on_the_rate": {"method": "A rough ceiling, as no path was searched: the equilibrium constant, times the rate at which the two products would rejoin if every collision of hard spheres 5 Å across did so, and at most kT/h. A barrier to rejoining, a change of spin or the need to line up makes the real rate lower, perhaps by powers of ten. It's the forward rate alone, in the high-pressure limit, so a small molecule at a reactor's pressure can be far slower, and a surface far faster. The rates aren't checked against measurements, and an error of 10 kJ/mol changes one 8-fold at 300 °C. The methods share their entropies, whose error can be tenfold too, and isn't in the spread.", "200 °C": {"log10_of_the_rate_per_s": {"ωB97M-V": 8.1, "PBE0-D3(BJ)": 8.2, "r²SCAN-D4": 8.1, "ωB97M(2)": 8.0, "CCSD(T)": 7.9}, "spread_across_methods_in_powers_of_ten": 0.2, "in_ωB97M-V": {"set_by": "the products' parting", "ΔH_kJ_per_mol": 74, "log10_of_the_prefactor_of_exp(−ΔH/RT)_per_s": 16.2}}, "300 °C": {"log10_of_the_rate_per_s": {"ωB97M-V": 9.6, "PBE0-D3(BJ)": 9.6, "r²SCAN-D4": 9.6, "ωB97M(2)": 9.5, "CCSD(T)": 9.5}, "spread_across_methods_in_powers_of_ten": 0.2, "in_ωB97M-V": {"set_by": "the products' parting", "ΔH_kJ_per_mol": 72, "log10_of_the_prefactor_of_exp(−ΔH/RT)_per_s": 16.1}}, "400 °C": {"log10_of_the_rate_per_s": {"ωB97M-V": 10.6, "PBE0-D3(BJ)": 10.7, "r²SCAN-D4": 10.6, "ωB97M(2)": 10.5, "CCSD(T)": 10.5}, "spread_across_methods_in_powers_of_ten": 0.2, "in_ωB97M-V": {"set_by": "the products' parting", "ΔH_kJ_per_mol": 71, "log10_of_the_prefactor_of_exp(−ΔH/RT)_per_s": 16.1}}}, "species": [{"species": "YCl3(C2H4)", "name": "trichloro(ethylene)yttrium", "formula": "C2H4Cl3Y", "spin": "singlet", "starts_relaxed": {"by the learned potential": 40, "by DFT, until clearly higher": 1}, "in_PBE0-D3(BJ)": {"bonds_to_the_centre": [{"ligand": "Cl", "count": 3, "distances_Å": {"Y–Cl": 2.447}, "bond_order": 0.92, "relaxed_force_constant_N_per_m": 181, "ligand's_intrinsic_charge_e": -0.45}, {"ligand": "C2H4", "count": 1, "binds": "by 2 of its 2 possible donor atoms", "distances_Å": {"Y–C": [2.846, 2.847]}, "sum_of_those_bonds'_orders": 0.3, "ligand's_intrinsic_charge_e": 0.13}], "angles_degrees": {"C2H4–Y–Cl": [94, 97], "Cl–Y–Cl": [119, 120]}, "centre's_charge_e": {"intrinsic": 1.21, "Bader": 2.12}, "dipole_moment_D": 3.81, "highest_filled_level_eV": -8.78, "orbital_gap_eV": 6.11, "zero_point_energy_kJ_per_mol": 146.6, "entropy_at_298_K_J_per_mol_K": 437, "strongest_harmonic_infrared_bands_[cm⁻¹,km/mol]": [[183, 10], [320, 5], [371, 235], [1044, 119], [1468, 16]], "atoms_Å": "Y 0.000 0.000 0.000; Cl -0.278 0.625 -2.349; Cl 0.044 -2.378 0.579; Cl 0.975 1.604 1.569; C -2.839 0.164 0.137; C -2.446 0.473 1.375; H -3.094 0.926 -0.590; H -2.945 -0.871 -0.178; H -2.364 1.501 1.709; H -2.220 -0.300 2.104"}}, {"species": "YCl3", "name": "yttrium trichloride", "formula": "Cl3Y", "spin": "singlet", "starts_relaxed": {"by the learned potential": 16, "by DFT, until clearly higher": 3}, "in_PBE0-D3(BJ)": {"bonds_to_the_centre": [{"ligand": "Cl", "count": 3, "distances_Å": {"Y–Cl": 2.431}, "bond_order": 0.94, "relaxed_force_constant_N_per_m": 194, "ligand's_intrinsic_charge_e": -0.43}], "angles_degrees": {"Cl–Y–Cl": [120]}, "centre's_charge_e": {"intrinsic": 1.31, "Bader": 2.16}, "dipole_moment_D": 0.02, "highest_filled_level_eV": -9.13, "orbital_gap_eV": 6.29, "zero_point_energy_kJ_per_mol": 7.8, "entropy_at_298_K_J_per_mol_K": 340, "strongest_harmonic_infrared_bands_[cm⁻¹,km/mol]": [[384, 279]], "atoms_Å": "Y 0.000 0.000 0.000; Cl -0.500 -0.157 -2.374; Cl 1.723 1.524 0.785; Cl -1.231 -1.362 1.593"}}, {"species": "C2H4", "name": "ethylene", "formula": "C2H4", "smiles": "C=C", "spin": "singlet"}], "run_times": ["search over shapes, conformers and spins, with the learned potential OrbMol-v2, 3 runs (4 to 10 atoms): 13 to 47 s each on 4 vCPUs (AMD EPYC).", "PBE0-D3(BJ) relaxations and vibrations, in the DFT code, 3 runs (4 to 10 atoms): 10 to 311 s each on 4 vCPUs (AMD EPYC).", "single points in four functionals, with PBE0's charges and bond orders, in the DFT code, 3 runs (4 to 10 atoms): 17 to 119 s each on 4 vCPUs (AMD EPYC).", "PBE0 single points without and with spin–orbit coupling, in the DFT code, 3 runs (4 to 10 atoms): 3 to 12 s each on 4 vCPUs (AMD EPYC).", "CCSD(T) in a triple-zeta basis, and MP2 in a quadruple-zeta one, in the DFT code (10 atoms): 63 s on 16 vCPUs (AMD EPYC).", "CCSD(T) in a triple-zeta basis, and MP2 in a quadruple-zeta one, in the DFT code (4 atoms): 13 s on 8 vCPUs (AMD EPYC).", "CCSD(T) in a triple-zeta basis, and MP2 in a quadruple-zeta one, in the DFT code (6 atoms): 5 s on 4 vCPUs (AMD EPYC).", "PBE0-D3(BJ) single points of the two unrelaxed fragments, in the DFT code (4 atoms): 8 s on 4 vCPUs (AMD EPYC)."]}